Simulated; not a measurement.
{"formula": "BaNdMn2O6", "space_group": "P4/mmm", "property": "magnetic moments under pressure", "method": {"name": "r²SCAN+U (U = 1.7 eV on Mn), from cells of slightly less and more volume with the shape and atoms relaxed, at 0 K", "program": "our DFT code", "known_error": "In our tests of r²SCAN on three strongly magnetic metals, the net moment's fall with pressure was within 12% of the measured one in two of them, but three times too small in YFe₂, and in 29 crystals whose d ln m/d ln V was 1 or more, another meta-GGA found no magnetic order in half, and typically differed by a factor of two in the rest; none of those tests used our PAW files with 4f in the core."}, "notes": ["The remaining notes are on the crystal's structure and ground state.", "Nd is calculated as trivalent, with its 4f electrons held in the core, so their moment and levels are left out. Its PAW file is pslibrary's, regenerated with an added f projector that was set by agreement with VASP.", "r²SCAN+U can choose the wrong magnetic order, or give one to a crystal that really has none."], "caution": "The crystal's structure or ground state is in some doubt; see the notes after the results.", "values": {"log_moment_slope_with_log_volume": 0.47, "hydrostatic_bulk_modulus_GPa": 178}, "structure": {"cell": {"a": 3.892, "c": 7.787}, "sites": [["Ba", "1a", 0, 0, 0], ["Nd", "1b", 0, 0, 0.5], ["Mn", "2h", 0.5, 0.5, 0.2536], ["O", "1c", 0.5, 0.5, 0], ["O", "1d", 0.5, 0.5, 0.5], ["O", "4i", 0, 0.5, 0.273]], "relaxed_in": "r²SCAN+U (U = 1.7 eV on Mn)", "starting_structure": "a calculated one from the Materials Project"}, "ground_state": {"method": "r²SCAN+U", "program": "our DFT code", "energy_above_hull_meV_per_atom": 12, "magnetic_order_without_4f_moments": "ferromagnetic"}, "notes_on_the_results": {"notes": ["With 2% less and more volume (steps of 0.02 in ln V), and the shape and atoms relaxed, in the same magnetic order, the pressure changes by +3.73 and −3.38 GPa, which is a bulk modulus of 178 GPa. Each 1% of volume changes a by 0.33% and c by 0.35%.", "The integral of the spin density's size, which is 0.79 μB per atom, changes by −0.91% when squeezed and by +0.98% when stretched, so d ln m/d ln V is 0.47. The net moment doesn't change.", "The remaining notes are on the crystal's structure and ground state.", "The Mn ions lie on a symmetry axis and, by a rough count from the net moment, may have their d level partly filled, and no run started from a Jahn–Teller distortion that alternates from ion to ion. So r²SCAN+U could have missed a gap that needs such a distortion, or an order of the orbitals or charges.", "The crystal comes out as a metal with its U, which suits insulators: a U favours moments, and an order of charges or orbitals that would open a gap can be missed."]}, "run_times": {"this_property": ["Our DFT code, r²SCAN+U relaxation in a fixed cell, 5 runs (10 atoms, 810 k-points, spin-polarised): from 13 s (2 steps) to 22 s (4 steps) on 16 vCPUs (AMD EPYC), summing to 93 s."]}}